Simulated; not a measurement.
{"title": "Selective deposition: H₂ [hydrogen] on what RuCpEt(CO)₂ [dicarbonyl(cyclopentadienyl)(ethyl)ruthenium] leaves on wurtzite CoO(0001) with 5.7 bridging OH per nm² (a model of cobalt's native oxide)", "notation": "A star marks what is bound to the surface. Cp is cyclopentadienyl, Et is ethyl and CO is carbonyl. Where an atom is called the face's, it may be the fragment's.", "series": [{"series": "Selective deposition: H₂ [hydrogen] on what RuCpEt(CO)₂ [dicarbonyl(cyclopentadienyl)(ethyl)ruthenium] leaves on each surface", "what_changes": "the surface"}, {"series": "Selective deposition: H₂ [hydrogen] on what each precursor leaves on wurtzite CoO(0001) with 5.7 bridging OH per nm² (a model of cobalt's native oxide)", "what_changes": "the precursor"}, {"series": "Selective deposition: each co-reactant on what RuCpEt(CO)₂ [dicarbonyl(cyclopentadienyl)(ethyl)ruthenium] leaves on wurtzite CoO(0001) with 5.7 bridging OH per nm² (a model of cobalt's native oxide)", "what_changes": "the co-reactant"}], "method": {"slab": "The slab was cut from the bulk crystal, with 3 bilayers, an OH across each pair of top Co, and H on half of its back's O, so that every Co is Co(II) with four bonds. The whole slab was relaxed, and its lowest bilayer then held. An anneal with a learned potential moved half of the OH to other pairs, which r²SCAN+rVV10 found lower. Its moments are opposed, in the lowest collinear order that a search found, and its lattice is kept hexagonal. It carries the product of the fastest first reaction that was found, O–H* + RuCpEt(CO)₂ → O–RuEt(CO)₂* + CpH. For this record DFT relaxed all but the 40 held atoms of the slab's 131 (Co₄₈RuC₄H₂₀O₅₈), in a periodic cell of 12.74 by 12.74 Å at 120° (1.40 nm²) that is 27.5 Å high.", "dft": "Plane-wave PAW DFT in our DFT code, with a cutoff of 540 eV (around which the plane waves fade out), the Γ point alone, Gaussian smearing of 0.01 eV and a dipole correction. Each gas is one molecule in a box, at the same cutoff. Structures were converged on r²SCAN+rVV10's own forces, to 0.03 eV/Å unless a doubt says otherwise, by our optimiser, in which a learned potential only chooses the next point. Each energy is then a single point with a search for lower electronic states, magnetic ones included. That search keeps the slab's magnetic order. The values in HSE06-D3(BJ), optB88-vdW and rev-vdW-DF2 are such single points on r²SCAN+rVV10's structures, and not those methods' own minima or saddles. ωB97M-V was run only where r²SCAN+rVV10 gives the slab a gap of over 1.2 eV in all the states concerned.", "search_for_poses": "The bound state is the lowest unreacted one that the searches for reactions met, so only places near the reacting sites were tried.", "search_for_reactions": "The sorts of reaction were chosen by rule, from the molecule's groups and the face's sites. Each was searched with the potential PET-MAD (PET-MAD-S 1.6, learned from r²SCAN without spin), with D3(BJ) added, from many docked starts at a few sites of each kind, by climbing from half-made bonds and by driving them. A second search with a learned potential proposed further paths. DFT followed the likeliest paths of the likeliest sorts, going by their tops and by how firmly their products are held. A product is its own path's, and a lower one may lie at another site. A saddle has a negative curvature in DFT, and was followed down on both sides. No barrier was searched for between the gas, the bound state and a path's own start. A lower path, or another reaction altogether, may exist.", "states": "All of these are r²SCAN+rVV10's, unless a key names another method. An atom's number is its place in the cell, and a bonded neighbour is any atom within about 1.3 times the sum of the covalent radii, which at a saddle can be a mere contact. Energies count from the surface before the step, with any arriving gas far away. An imaginary wavenumber is from DFT's curvature along a direction that the optimiser's model gave, so its size is a lower limit. Atoms' moments are Hirshfeld's. A slab's gap and edges are those of the whole thin slab at its k-points, surface states and underside included, so they aren't the material's own. Where a molecule has no bound empty level, its LUMO is a state of its box. The dipole is the whole cell's, and is positive where its positive end is on top. Lists of vibrations hold the other atoms still, and so can give a smaller imaginary one. Positions are those of the molecule and the atoms that hold it, with the vacuum along +z."}, "known_errors": ["This method's transition states missed our check against measurements: r²SCAN+rVV10 put 18 of 19, mostly of small molecules on silicon and metals, lower against the gas than experiments do, and was off by 0.38 eV on average (76% of their mean size, or 3.7 decades in a rate at 250 °C), and rev-vdW-DF2 by 0.30 eV (59%). A second check judged r²SCAN+rVV10's mean errors by pass marks that we fixed beforehand. Its measurements are mostly of small molecules, and its desorptions mostly of weakly bound ones, near 200 K. The 55 free-energy barriers to desorption from metals were 22% off, mostly too high, which passes, but is no better than guessing one value for all (rev-vdW-DF2 was 30% off, mostly too low, and misses). Without Au and Ag r²SCAN+rVV10's error is 32%, which would miss. The 31 on bare oxides and graphite were 18% off, which passes (rev-vdW-DF2 was 29% off, and misses). The 20 prefactors of desorption were 1.5 decades off, mostly too high, which only just passes, but is no better than guessing one value for all. The 16 free-energy barriers to a first reaction on metals were 26% off, mostly too low, which misses (rev-vdW-DF2 was 26% off, mostly too low, and misses). The 14 free-energy barriers to a layer's decomposition on metals were 51% off, mostly too high, which misses, and is no better than guessing one value for all (rev-vdW-DF2 was 50% off, and misses). The worst was four times too high, in a perfect layer that left its fragments no free site, and 3 more layers gave no value. The 10 chances that a precursor reacts at a collision were 4.2 decades off, too high in 8, which misses, and is no better than guessing one value for all (rev-vdW-DF2 was 4.0 decades off, too high in 8, and misses). About half of those references are our estimates from the dose that saturates a face, whereas the calculation is for its best site. The 12 chances that H₂ or CH₄ reacts at a collision with a metal were 1.6 decades off, too high in 12, which passes (rev-vdW-DF2 was 1.0 decades off, too high in 10, and passes). The 43 full layers' densities were 27% off, which misses. On metals the outcome was right for 42 of 43 molecules that react on heating, and 18 of 27 that leave whole, which misses. Another 5 of its slowest cases hadn't ended. No rate was checked for a precursor of Mo, Ru or Hf, on a native oxide, or for any precursor on a layer.", "In r²SCAN+rVV10, 39 bound states moved by 0.02 eV on average (1% of the binding), and by 0.2 eV at most. The tops of 34 fastest reactions moved by 0.11 eV (11% of the barrier): four were lower by 0.1 to 0.5 eV, and three were higher, the worst by 0.8 and 1.2 eV. Once a slower reaction's top fell by 0.5 eV, which made it the fastest. Both searches share their potentials and their rules for sites, so they can miss the same path.", "Four cases with cobalt's spin, three of them on its oxide, were repeated in VASP as r²SCAN+rVV10 single points. Of their 14 energies, 12 agree within 0.03 eV (by 1% of their mean size, on average). The other two are 0.4 and 1.1 eV higher in VASP (32% and 24%), which kept another spin in the first, and probably another electronic state in the second. Two repeats on the metal didn't finish.", "Outside the rates, energies are electronic ones, extrapolated to no smearing, with no zero-point, thermal or entropy terms and no spin–orbit coupling. They hold for this slab and coverage, and the slab's size wasn't varied for this case.", "The face is one ideal slab, without steps, defects or impurities other than any that its description names, and it carries one such molecule in each cell.", "These are calculated steps on ideal slabs, and no forecast of whether or where a film grows, even where the methods agree. A rule that we built on such steps called 22 of 50 published cases of selective deposition rightly (44%), where always saying “no selectivity” gets 25.", "On the cobalt oxide, rev-vdW-DF2 and optB88-vdW nearly close the slab's gap (to 0.1 and 0.2 eV, against 0.9 in r²SCAN+rVV10 and 2.6 in HSE06-D3(BJ)), so their values there deserve less trust. For two layers' loss by heat they put the products 0.4 to 1.1 eV (18 to 36%) below r²SCAN+rVV10's, where HSE06-D3(BJ) put them 0.3 eV above."], "doubts": ["A real native oxide is disordered, has the metal beneath it, and is closer to Co(OH)₂ and rock-salt CoO, whose Co has six bonds. Wurtzite stands in for those because a rock-salt slab had several orbital states within about 0.1 eV, between which repeated runs differed. No Hubbard U is applied to Co."], "binding": {"value": {"quantity": "adsorption energy, which is negative where it binds. With its sign turned it's the barrier to desorption, if none lies in the way of adsorption", "eV": {"r²SCAN+rVV10": -0.12, "HSE06-D3(BJ)": -0.14, "optB88-vdW": -0.09, "rev-vdW-DF2": -0.06}, "agreement": "The slab's 4 methods with dispersion agree on the sign, and span 0.08 eV, or 67% of r²SCAN+rVV10's value."}, "held_by": "no bond or hydrogen bond, going by distances", "shortest_distances_Å": {"its H to the face's Co": 2.71}, "states": {"the surface alone": {"bonded_neighbours_Å": {"Co85": "O70 1.98, O69 2.04, O65 2.06, O105 2.09, O110 2.17", "Co90": "O75 1.92, O70 1.93, O74 1.97, O114 1.98"}, "bader_charges_e": {"Co85": 1.33, "Co90": 1.27}, "moments_muB": {"cell": 0.0, "Co85": -2.59, "Co93": 2.57, "Co87": -2.56, "Co94": -2.56}, "gap_eV": {"r²SCAN+rVV10": 0.71, "HSE06-D3(BJ)": 2.3}, "band_edges_from_the_vacuum_eV": {"r²SCAN+rVV10": {"highest_filled": -4.36, "lowest_empty": -3.65}, "HSE06-D3(BJ)": {"highest_filled": -5.3, "lowest_empty": -3.0}}, "dipole_e_Å": -0.86}, "the free molecule": {"bonded_neighbours_Å": {"H132": "H133 0.74", "H133": "H132 0.74"}, "bader_charges_e": {"H132": 0.0, "H133": 0.0}, "homo_lumo_gap_eV": {"r²SCAN+rVV10": 10.91, "HSE06-D3(BJ)": 11.49}}, "the bound molecule": {"bonded_neighbours_Å": {"Co85": "O70 1.99, O69 2.05, O65 2.06, O105 2.09, O110 2.17", "Co90": "O75 1.92, O70 1.93, O74 1.97, O114 1.99", "H132": "H133 0.75", "H133": "H132 0.75"}, "bader_charges_e": {"Co85": 1.34, "Co90": 1.27, "H132": -0.02, "H133": 0.01, "sum over the atoms from the gas": -0.01}, "moments_muB": {"cell": 0.0, "Co85": -2.59, "Co86": 2.57, "Co93": 2.57, "Co96": -2.56}, "gap_eV": {"r²SCAN+rVV10": 0.72, "HSE06-D3(BJ)": 2.32}, "dipole_e_Å": -0.85}}, "vibrations": {"method": "r²SCAN+rVV10, harmonic, with imaginary wavenumbers written as negative", "moving_atoms": "H2", "zero_point_energy_less_the_reactants_eV": 0.06, "wavenumbers_per_cm": [4296, 334, 234, 186, 167, 116]}, "positions_Å": "O65 1.50 1.00 11.94; O69 4.80 0.83 12.47; O70 3.38 3.62 12.30; O74 6.48 3.43 12.03; O75 4.87 6.22 12.02; Co85 3.07 1.78 13.02; Co90 5.02 4.48 12.82; O105 1.47 2.71 14.00; O110 2.39 0.19 14.32; O114 6.37 4.75 14.25; H132 4.43 2.22 15.32; H133 4.93 2.76 15.21"}, "notes_on_the_binding": ["HSE06-D3(BJ)'s values are less sure, since the program warned of the surface alone and the bound molecule (dispersion reference change)."], "reactions": [{"sort": "transfer of its hydrogen to the fragment's Et", "equation": "RuEt(CO)₂* + H₂ → RuH(CO)₂* + C₂H₆", "reacting_bonds": {"where_the_path's_search_began": "at the grafted Ru, with the molecule's hydrogen going straight to the Et", "bonds_to_form": ["H133–C122", "Ru120–H132"], "bonds_to_break": ["H132–H133", "Ru120–C122"]}, "outcome": "One saddle was found on the path.", "doubts": ["Some of these results are doubtful; see the notes after them."], "values": [{"quantity": "barrier, from the bound molecule to the highest saddle", "eV": {"r²SCAN+rVV10": 0.81, "HSE06-D3(BJ)": 0.51, "optB88-vdW": 1.0, "rev-vdW-DF2": 0.93}, "agreement": "The slab's 4 methods with dispersion span 0.49 eV, or 60% of r²SCAN+rVV10's value."}, {"quantity": "energy of the highest saddle, from the reactants apart", "eV": {"r²SCAN+rVV10": 0.69, "HSE06-D3(BJ)": 0.38, "optB88-vdW": 0.91, "rev-vdW-DF2": 0.87}, "agreement": "The slab's 4 methods with dispersion agree on the sign, and span 0.53 eV, or 77% of r²SCAN+rVV10's value."}, {"quantity": "reaction energy with all the products on the surface, from the reactants apart", "eV": {"r²SCAN+rVV10": -0.92, "HSE06-D3(BJ)": -1.05, "optB88-vdW": -0.79, "rev-vdW-DF2": -0.75}, "agreement": "The slab's 4 methods with dispersion agree on the sign, and span 0.30 eV, or 33% of r²SCAN+rVV10's value."}, {"quantity": "reaction energy with the by-product in the gas, from the reactants apart", "eV": {"r²SCAN+rVV10": -0.58, "HSE06-D3(BJ)": -0.74, "optB88-vdW": -0.46, "rev-vdW-DF2": -0.53}, "agreement": "The slab's 4 methods with dispersion agree on the sign, and span 0.28 eV, or 48% of r²SCAN+rVV10's value."}, {"quantity": "desorption energy of the by-product, which includes the surface's relaxation afterwards, with no barrier searched for", "eV": {"r²SCAN+rVV10": 0.33, "HSE06-D3(BJ)": 0.31, "optB88-vdW": 0.33, "rev-vdW-DF2": 0.22}, "agreement": "The slab's 4 methods with dispersion agree on the sign, and span 0.11 eV, or 33% of r²SCAN+rVV10's value."}], "notes": ["HSE06-D3(BJ)'s values are less sure, since the program warned of the surface before the step, the path's end, the adsorbed complex and the surface after the step (dispersion reference change)."], "states": [{"state": "the path's start", "is": "a minimum", "energy_eV": 0.44, "lengths_Å": {"H133–C122": 2.38, "Ru120–H132": 1.72, "H132–H133": 0.88, "Ru120–C122": 2.16}, "other_bonds_since_the_reactants": "Ru120–H133 formed"}, {"state": "the saddle", "is": "a saddle", "energy_eV": 0.69, "lengths_Å": {"H133–C122": 1.67, "Ru120–H132": 1.66, "H132–H133": 1.1, "Ru120–C122": 2.26}, "angles_deg": {"H132–H133–C122": 158, "Ru120–C122–H133": 46, "H133–H132–Ru120": 69, "C122–Ru120–H132": 87}, "imaginary_wavenumber_per_cm": 915, "bonded_neighbours_Å": {"Ru120": "H133 1.62, H132 1.66, C128 1.83, C130 1.92, C122 2.26, O105 2.12, O110 2.16", "C122": "H126 1.10, H127 1.10, C121 1.52, Ru120 2.26", "H132": "Ru120 1.66", "H133": "Ru120 1.62"}, "bader_charges_e": {"Ru120": 1.08, "C122": -0.22, "H132": -0.11, "H133": 0.1}, "moments_muB": {"cell": 0.0, "Co85": -2.58, "Co93": 2.56, "Co87": -2.56, "Co94": -2.55}, "gap_eV": {"r²SCAN+rVV10": 0.92, "HSE06-D3(BJ)": 2.58}, "dipole_e_Å": -0.69}, {"state": "the path's end", "is": "a minimum", "energy_eV": -0.92, "lengths_Å": {"H133–C122": 1.09, "Ru120–H132": 1.58, "H132–H133": 2.56, "Ru120–C122": 4.17}, "bonded_neighbours_Å": {"Ru120": "H132 1.58, C128 1.83, C130 1.84, O105 2.05, O110 2.16", "C122": "H133 1.09, H126 1.10, H127 1.10, C121 1.52", "H132": "Ru120 1.58", "H133": "C122 1.09"}, "bader_charges_e": {"Ru120": 0.93, "C122": 0.04, "H132": -0.1, "H133": -0.01}, "moments_muB": {"cell": 0.0, "Co85": -2.6, "Co86": 2.57, "Co96": -2.57, "Co93": 2.57}, "gap_eV": {"r²SCAN+rVV10": 0.72, "HSE06-D3(BJ)": 2.37}, "dipole_e_Å": -0.96}, {"state": "the surface after the step", "is": "a minimum", "lengths_Å": {"Ru120–H132": 1.58}, "bonded_neighbours_Å": {"Ru120": "H132 1.58, C128 1.83, C130 1.84, O105 2.05, O110 2.16", "H132": "Ru120 1.58"}, "bader_charges_e": {"Ru120": 0.92, "H132": -0.1}, "moments_muB": {"cell": 0.0, "Co85": -2.59, "Co86": 2.57, "Co93": 2.57, "Co96": -2.57}, "gap_eV": {"r²SCAN+rVV10": 0.73, "HSE06-D3(BJ)": 2.38}, "band_edges_from_the_vacuum_eV": {"r²SCAN+rVV10": {"highest_filled": -4.56, "lowest_empty": -3.83}, "HSE06-D3(BJ)": {"highest_filled": -5.48, "lowest_empty": -3.1}}, "dipole_e_Å": -1.01}, {"state": "the leaving gas", "is": "a molecule of C₂H₆", "lengths_Å": {"H133–C122": 1.09}, "bonded_neighbours_Å": {"C122": "H127 1.09, H133 1.09, H126 1.09, C121 1.52", "H133": "C122 1.09"}, "bader_charges_e": {"C122": 0.06, "H133": -0.02}, "homo_lumo_gap_eV": {"r²SCAN+rVV10": 8.38, "HSE06-D3(BJ)": 8.78}}], "vibrations_at_its_top": {"method": "r²SCAN+rVV10, harmonic, with imaginary wavenumbers written as negative", "moving_atoms": "C2H7Ru", "zero_point_energy_less_the_reactants_eV": 0.11, "wavenumbers_per_cm": [3091, 3074, 3024, 3008, 2955, 2170, 1982, 1494, 1484, 1447, 1399, 1258, 1171, 1040, 986, 953, 794, 705, 674, 614, 456, 319, 276, 267, 226, 210, 117, 99, 55, -910]}, "positions_Å": {"the saddle": "O105 1.48 2.72 13.97; O110 2.44 0.13 14.35; Ru120 1.78 1.64 15.76; C121 4.60 3.03 16.93; C122 3.93 2.32 15.76; H123 5.55 3.47 16.60; H124 4.82 2.35 17.75; H125 3.98 3.84 17.32; H126 4.57 1.53 15.35; H127 3.74 3.05 14.96; C128 1.28 3.05 16.82; C130 0.02 0.89 15.85; H132 2.20 0.67 17.04; H133 3.05 1.28 16.71", "the surface after the step": "O105 1.44 2.72 13.98; O110 2.37 0.22 14.32; Ru120 0.67 1.25 15.18; C128 -0.77 2.20 15.76; C130 -0.05 -0.30 15.86; H132 1.34 1.39 16.60"}, "notes_on_the_results": {"doubts": ["The path's start lies 0.56 eV above the adsorbed complex. No path up to it was converged, so a higher saddle may lie there."]}}], "rates": {"about": "Rates are by transition-state theory, from each named method's energies on r²SCAN+rVV10's structures, with a value for each temperature. The spread is the range of the methods' logarithms. rev-vdW-DF2 and optB88-vdW are close kin, so their agreement shows little. Gases are ideal, with their translation, rigid rotation, symmetry number and spin. Calculated vibrations are r²SCAN+rVV10's harmonic ones, of the whole molecule and of the surface's light atoms that it engages. A small imaginary one counts as real, and any under 50 cm⁻¹ is raised to that. Every site is taken to cover 0.2 nm², to match the calculated one, to ignore its neighbours and to trap each molecule that strikes it while it's empty. Desorption follows from that by detailed balance. “At once” marks a constant over kT/h, about 10¹³ s⁻¹, where this theory fails and no spread is given. A reaction's rate is how fast an unreacted site is converted for good, if that were its only reaction. A product can fall back until its by-product leaves, or until a further step uses it up, which is assumed to take a second. Only the time that a site spends unreacted is counted, so a rate can exceed that step's. The rate includes the wait for a molecule, so it can't exceed the collisions, and methods that all reach that limit may still differ on the barrier. Tunnelling, other conformers and a weakly bound molecule's free gliding are left out, so the spread isn't the whole error. These are single steps on an ideal face, and not rates of growth.", "celsius": [150, 250, 350, 450], "gas_pressure_Pa": 10, "log10_collisions_with_a_site_per_second": [5.3, 5.2, 5.2, 5.1], "the_whole_molecule": {"vibrations": "calculated", "entropy_of_adsorption_J_per_mol_K_at_250_C_and_1_bar": -79, "desorption": {"log10_prefactor_per_second_at_250_C": 13.1, "arrhenius_activation_energy_eV_at_250_C": {"r²SCAN+rVV10": 0.03, "HSE06-D3(BJ)": 0.05}, "log10_rate_constant_per_second": {"r²SCAN+rVV10": [12.7, 12.8, 12.8, 12.9], "rev-vdW-DF2": ["at once", "at once", "at once", "at once"], "optB88-vdW": ["at once", "at once", 13.1, 13.0], "HSE06-D3(BJ)": [12.5, 12.6, 12.7, 12.7]}}, "log10_share_of_sites_taken_if_it_did_not_react": {"r²SCAN+rVV10": [-7.5, -7.6, -7.7, -7.7], "rev-vdW-DF2": [-8.2, -8.2, -8.2, -8.1], "optB88-vdW": [-7.8, -7.9, -7.9, -7.9], "HSE06-D3(BJ)": [-7.3, -7.4, -7.5, -7.6], "spread": [0.9, 0.8, 0.7, 0.5]}}, "reactions": [{"equation": "RuEt(CO)₂* + H₂ → RuH(CO)₂* + C₂H₆", "vibrations": "calculated", "over_its_transition_state_from_the_bound_molecule": {"log10_prefactor_per_second_at_250_C": 10.6, "arrhenius_activation_energy_eV_at_250_C": {"r²SCAN+rVV10": 0.79, "rev-vdW-DF2": 0.9, "optB88-vdW": 0.97, "HSE06-D3(BJ)": 0.49}, "log10_rate_constant_per_second": {"r²SCAN+rVV10": [1.2, 3.0, 4.2, 5.0], "rev-vdW-DF2": [-0.2, 1.8, 3.2, 4.2], "optB88-vdW": [-1.1, 1.2, 2.7, 3.7], "HSE06-D3(BJ)": [4.7, 5.8, 6.6, 7.1], "spread": [5.8, 4.6, 3.9, 3.4]}}, "log10_reverse_rate_constant_per_second": {"r²SCAN+rVV10": [-6.9, -3.5, -1.1, 0.5], "rev-vdW-DF2": [-7.0, -3.6, -1.2, 0.5], "optB88-vdW": [-7.9, -4.3, -1.8, -0.1], "HSE06-D3(BJ)": [-4.7, -1.7, 0.3, 1.8], "spread": [3.2, 2.6, 2.1, 1.9]}, "desorption_of_its_by_product": {"log10_prefactor_per_second_at_250_C": 13.8, "arrhenius_activation_energy_eV_at_250_C": {"r²SCAN+rVV10": 0.23, "rev-vdW-DF2": 0.12, "optB88-vdW": 0.23, "HSE06-D3(BJ)": 0.21}, "log10_rate_constant_per_second": {"r²SCAN+rVV10": [11.0, 11.6, 11.9, 12.2], "rev-vdW-DF2": [12.3, 12.6, 12.8, 12.9], "optB88-vdW": [11.1, 11.6, 12.0, 12.2], "HSE06-D3(BJ)": [11.3, 11.8, 12.1, 12.3], "spread": [1.3, 1.0, 0.9, 0.7]}}, "log10_chance_that_a_colliding_molecule_reacts_before_it_leaves": {"r²SCAN+rVV10": [-11.6, -9.9, -8.7, -7.8], "rev-vdW-DF2": [-13.7, -11.5, -10.1, -9.0], "optB88-vdW": [-14.1, -11.9, -10.4, -9.3], "HSE06-D3(BJ)": [-7.8, -6.8, -6.1, -5.6], "spread": [6.3, 5.1, 4.3, 3.7]}, "log10_rate_per_site_per_second": {"r²SCAN+rVV10": [-6.3, -4.6, -3.5, -2.7], "rev-vdW-DF2": [-8.4, -6.3, -4.9, -3.9], "optB88-vdW": [-8.9, -6.7, -5.2, -4.2], "HSE06-D3(BJ)": [-2.5, -1.6, -0.9, -0.5], "spread": [6.4, 5.1, 4.3, 3.7]}}]}, "notes_on_the_results": {"doubts": ["The fragment is taken as given. By r²SCAN+rVV10 at 250 °C and 10 Pa it forms at 10^-5.9 s⁻¹ for each site."]}, "run_times": ["r²SCAN+rVV10 relaxation in our DFT code, with the learned potential PET-MAD, given Zn for Co, choosing the steps, 6 runs (125 to 133 atoms): 356 to 1,100 s each on 16 vCPUs (AMD EPYC, Intel Xeon).", "r²SCAN+rVV10 single point in our DFT code, with a search for lower electronic states, 9 runs (125 to 133 atoms): 312 to 858 s each on 16 vCPUs (AMD EPYC, Intel Xeon).", "r²SCAN+rVV10 relaxation of a molecule in our DFT code, with the learned potential PET-MAD choosing the steps, 2 runs (2 to 8 atoms): 13 to 28 s each on 8 vCPUs (AMD EPYC, Intel Xeon).", "r²SCAN+rVV10 single point of a molecule in our DFT code, with a search for lower electronic states, 2 runs (2 to 8 atoms): 18 to 53 s each on 8 vCPUs (AMD EPYC, Intel Xeon).", "search for the step's paths with the learned potential PET-MAD and D3(BJ) (133 atoms): 1,559 s on 16 vCPUs (AMD EPYC).", "first guesses at the step's saddles with the learned potential PET-MAD and D3(BJ) (133 atoms): 402 s on 16 vCPUs (AMD EPYC).", "searches for saddles and their ends with a learned potential, and not DFT, 3 runs (133 atoms): 12 to 101 s each on one shared H100.", "turning groups about their bonds, with no energies: 3 s on 4 vCPUs (AMD EPYC).", "checks of the proposed structures with the learned potential PET-MAD and D3(BJ) (133 atoms): 360 s on 8 vCPUs (AMD EPYC).", "r²SCAN+rVV10 search for saddles and their ends in our DFT code, with the learned potential PET-MAD, given Zn for Co, choosing the steps, 3 runs (133 atoms): 2,525 to 3,601 s each on 16 vCPUs (AMD EPYC, Intel Xeon).", "anneals by molecular dynamics, and relaxations with a learned potential, and not DFT (125 atoms): 20 s on one shared H100.", "rev-vdW-DF2 single point of a molecule in our DFT code, with a search for lower electronic states, 2 runs (2 to 8 atoms): 10 to 25 s each on 8 vCPUs (AMD EPYC, Intel Xeon).", "optB88-vdW single point of a molecule in our DFT code, with a search for lower electronic states, 2 runs (2 to 8 atoms): 10 to 24 s each on 8 vCPUs (AMD EPYC, Intel Xeon).", "HSE06-D3(BJ) single point of a molecule in our DFT code, with a search for lower electronic states, 2 runs (2 to 8 atoms): 9 to 29 s each on 8 vCPUs (AMD EPYC, Intel Xeon).", "rev-vdW-DF2 single point in our DFT code, with a search for lower electronic states (131 atoms): 157 s on 16 vCPUs (AMD EPYC).", "optB88-vdW single point in our DFT code, with a search for lower electronic states (131 atoms): 270 s on 16 vCPUs (AMD EPYC).", "HSE06-D3(BJ) single point in our DFT code, with a search for lower electronic states (131 atoms): 1,278 s on 16 vCPUs (AMD EPYC).", "rev-vdW-DF2 single points on 4 structures in our DFT code, with a search for lower electronic states (133 atoms): 2,301 s on 16 vCPUs (Intel Xeon).", "optB88-vdW single points on 4 structures in our DFT code, with a search for lower electronic states (133 atoms): 697 s on 16 vCPUs (AMD EPYC).", "HSE06-D3(BJ) single points on 4 structures in our DFT code, with a search for lower electronic states (133 atoms): 5,567 s on 16 vCPUs (AMD EPYC).", "r²SCAN+rVV10 force constants by finite differences in our DFT code, 6 runs (125 to 133 atoms): 780 to 5,386 s each on 16 vCPUs (AMD EPYC, Intel Xeon).", "r²SCAN+rVV10 force constants by finite differences in our DFT code, 2 runs (2 to 8 atoms): 25 to 207 s each on 8 vCPUs (AMD EPYC, Intel Xeon)."]}